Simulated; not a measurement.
{"material": "amorphous SiO₂/largely crystalline HfO₂ with an oxide layer of 50% Ag and 50% Ge", "family": "dipole layers between amorphous silica and largely crystalline hafnia", "design": {"dopant": "Ag", "codopant": "Ge", "share": 50}, "added_cations_1e14_per_cm2": {"Ag": 3.63, "Ge": 3.63}, "method": "Learned potentials made this structure. NEP89 quenched the two films, and PET-MAD relaxed them, and then, with every mass set to 25 u, melted the middle of the stack at 5000 K, held it at 3200 K for 4.5 ps, cooled it to 1400 K in 9 ps and then to 100 K, and relaxed it. r²SCAN at 500 eV (PAW, Γ point, dipole correction) then relaxed it for up to 12 steps, towards 0.12 eV/Å. Atoms tagged 0 stayed where the potentials put them, and those tagged 2 moved as one body. The undoped stacks' and crystalline oxides' values were calculated beforehand in the DFT code, with the same PAW files. A threshold shift is the vacuum step of a blank, which is the same stack with a layer of HfO₂, less this stack's.", "check_against_measurements": "This method missed its check: for six elements, differences between mean shifts were 0.32 V off, where 0.25 was allowed and predicting no change gives 0.44. That supports a large change's direction, and not its size. The other quantities are unchecked. No measured shift was compared for Ag. No measured shift was compared for Ge.", "limits": "There is no silicon channel, gate metal or fixed charge, and the layer was put at the interface by hand. The potentials have no explicit long-range electrostatics. PET-MAD's energies favour large dipoles more than r²SCAN's do, so it probably exaggerates differences between layers. The slab's free faces can set its gap. The melt's height is fixed by an assumed volume for each oxide, which the added thickness mostly repeats.", "note": "This is one small glass. Its step scatters from glass to glass by 0.6 to 1.2 V, depending on the layer, so only the mean of many is a prediction. A state's shares are as the DFT code divides it among the atoms, and another division would give other shares.", "zero_of_the_shifts": "The blank only adds HfO₂ to HfO₂, which should shift nothing, yet its vacuum step lies 0.26 ± 0.05 V from that of the stack with no layer, for an unknown cause. So the zero of these shifts is unsure by about that much, and those from the blank were mostly more negative than the measured ones.", "threshold_shift_of_all_cells_V": {"mean": -0.768, "standard_error": 0.079, "cells": 123, "mean_from_the_stack_with_no_layer": -0.512}, "r2SCAN": {"vacuum_step_hafnia_less_silica_eV": -1.075, "slab_gap_eV": 2.761, "highest_filled_state_shares": {"Si": 0.0, "O": 0.58, "Hf": 0.01, "Ag": 0.39, "Ge": 0.01}, "lowest_empty_state_shares": {"Si": 0.03, "O": 0.5, "Hf": 0.06, "Ag": 0.33, "Ge": 0.07}, "threshold_shift_V": -1.018, "largest_force_left_eV_per_angstrom": 0.089, "dopants": {"Ag": {"effective_coordination_number": 3.03, "oxygen_bond_angstrom": 2.316, "share_of_its_oxygens_on_Si": 0.3, "share_of_its_oxygens_on_Hf": 0.6}, "Ge": {"effective_coordination_number": 4.29, "oxygen_bond_angstrom": 1.794, "share_of_its_oxygens_on_Si": 0.22, "share_of_its_oxygens_on_Hf": 0.78}}, "Si_O_Si_bridges": 45, "oxygens_on_one_Si": 6, "O_O_bonds": 0}, "structure_from_the_learned_potentials": {"cell_angstrom": [10.5, 10.5, 29.0], "elements": "Si O Si Si Si O O O O Si O O Si O O O O O Si O O Si O O Si Si O Si O Si O O O O Si O O Si O Si O O O Si Si O Si Si Si O Si O O O Si O O O O O O O O Si O O O O O Si O O O Hf Hf Hf Hf Hf Hf O Hf O Hf O O O O O Hf Hf O O O O Hf O O O Hf O O O O O Hf O O O O Hf Hf Hf Hf O O O O O O O O Hf O Hf O O O Hf O O O O Hf O O O O Hf O Hf O O Hf O Ag O Ag O O O Ge Ge Ge O Ag O Ag O O Ge O O", "tags": "111101100011101111100011001001100010010001111001001111000110010000110111121221211111212122211222211112121211212212112211112112211122112222221222111111111111111111", "positions_angstrom": [[7.853, 8.568, 12.194], [7.856, 7.315, 13.209], [6.663, 6.476, 14.037], [2.313, 7.288, 9.566], [8.864, 7.868, 6.465], [10.051, 1.748, 12.169], [1.722, 5.939, 10.175], [5.533, 2.681, 6.803], [7.373, 4.471, 6.163], [2.384, 2.802, 9.018], [3.677, 9.296, 12.63], [9.152, 3.77, 10.452], [4.716, 5.022, 12.065], [10.433, 10.126, 8.693], [4.718, 10.08, 10.441], [8.766, 1.218, 9.903], [9.791, 6.074, 9.861], [3.097, 1.613, 9.831], [8.478, 7.111, 9.468], [9.747, 3.645, 5.514], [7.304, 3.575, 8.607], [9.928, 2.061, 5.894], [1.502, 3.614, 19.458], [8.815, 9.759, 12.711], [4.35, 5.27, 8.922], [6.373, 3.944, 7.313], [2.301, 8.461, 10.668], [0.784, 9.171, 7.681], [3.167, 4.187, 8.803], [1.706, 5.638, 12.953], [0.469, 4.963, 12.042], [6.188, 0.344, 5.784], [8.029, 0.079, 7.629], [1.421, 7.861, 8.367], [0.488, 4.929, 10.39], [2.064, 2.247, 7.555], [4.922, 0.519, 8.136], [5.91, 2.243, 11.88], [10.311, 8.581, 6.544], [8.949, 4.845, 6.295], [3.718, 6.763, 9.002], [3.317, 8.602, 14.912], [5.493, 6.176, 12.901], [8.439, 4.588, 9.163], [4.582, 0.952, 9.64], [1.906, 10.106, 6.998], [2.13, 1.106, 6.421], [8.891, 2.242, 11.134], [5.07, 1.144, 6.636], [5.334, 5.141, 7.654], [5.004, 9.942, 12.023], [6.324, 9.062, 12.192], [5.58, 2.051, 10.291], [7.455, 5.857, 9.52], [7.746, 10.481, 6.023], [3.649, 1.097, 5.838], [9.071, 6.394, 5.79], [4.949, 5.092, 10.452], [5.252, 3.554, 12.518], [9.815, 1.931, 7.523], [0.899, 1.515, 5.423], [5.307, 0.929, 12.647], [9.45, 4.824, 7.852], [9.256, 0.728, 8.462], [8.181, 7.773, 7.95], [7.981, 8.925, 5.584], [3.132, 5.08, 12.447], [7.525, 2.344, 11.973], [8.751, 1.072, 5.306], [2.212, 8.704, 12.27], [8.315, 8.178, 10.657], [1.047, 3.46, 9.8], [10.42, 8.352, 18.371], [7.084, 9.109, 23.265], [4.45, 3.985, 16.786], [8.834, 6.525, 22.166], [5.332, 1.274, 22.163], [3.386, 4.775, 19.665], [5.332, 6.523, 22.167], [8.731, 9.103, 20.103], [7.052, 5.251, 19.336], [7.627, 1.401, 17.705], [9.487, 1.629, 16.412], [3.425, 0.559, 17.894], [1.831, 10.404, 23.634], [8.599, 3.931, 19.289], [0.087, 5.117, 21.686], [1.811, 6.216, 20.065], [0.083, 9.112, 23.265], [1.832, 6.524, 22.17], [0.079, 10.366, 21.681], [1.8, 0.972, 20.051], [0.231, 5.711, 17.912], [3.581, 10.361, 21.679], [0.083, 3.86, 23.267], [7.084, 2.387, 21.875], [1.83, 2.71, 23.691], [7.391, 6.884, 18.092], [1.741, 7.305, 18.343], [5.619, 9.158, 19.037], [8.911, 6.413, 19.98], [8.834, 7.961, 23.692], [2.429, 3.156, 16.537], [5.332, 10.402, 23.636], [7.263, 0.081, 19.446], [0.084, 7.642, 21.875], [1.746, 7.272, 12.908], [10.38, 0.571, 14.837], [8.831, 10.403, 23.64], [3.913, 10.104, 19.533], [8.834, 1.274, 22.165], [3.583, 9.11, 23.264], [0.114, 10.206, 19.584], [1.832, 7.964, 23.694], [3.954, 3.153, 18.665], [7.342, 5.1, 14.486], [7.085, 10.36, 21.68], [3.582, 7.636, 21.878], [7.901, 1.647, 15.167], [2.142, 8.989, 19.374], [10.219, 3.433, 16.401], [1.311, 4.839, 16.342], [0.082, 2.394, 21.872], [2.151, 2.022, 18.277], [6.132, 7.354, 15.317], [7.084, 7.636, 21.876], [8.83, 5.152, 23.637], [6.105, 8.381, 17.1], [9.007, 1.029, 20.026], [4.119, 7.752, 17.405], [5.333, 2.71, 23.689], [3.579, 5.109, 21.684], [10.331, 4.751, 19.619], [7.905, 9.271, 17.783], [7.08, 5.11, 21.681], [3.582, 2.387, 21.876], [5.331, 5.151, 23.639], [3.581, 3.858, 23.267], [8.834, 2.711, 23.693], [1.83, 1.276, 22.162], [5.191, 5.819, 20.0], [5.333, 7.961, 23.69], [7.083, 3.858, 23.265], [1.832, 5.153, 23.646], [9.184, 4.771, 13.45], [2.913, 5.444, 17.852], [8.148, 4.495, 16.458], [1.205, 5.121, 14.391], [1.124, 9.855, 12.657], [0.335, 0.889, 17.834], [6.576, 1.28, 16.239], [8.719, 7.914, 18.801], [3.486, 7.172, 15.837], [6.126, 4.538, 17.708], [3.74, 0.269, 15.491], [3.881, 5.486, 15.477], [1.328, 9.427, 15.462], [5.212, 2.338, 15.96], [5.922, 10.161, 16.184], [10.185, 0.25, 13.112], [1.709, 7.017, 16.289], [5.43, 0.972, 20.063]]}, "structure_after_r2SCAN": {"cell_angstrom": [10.5, 10.5, 29.0], "elements": "Si O Si Si Si O O O O Si O O Si O O O O O Si O O Si O O Si Si O Si O Si O O O O Si O O Si O Si O O O Si Si O Si Si Si O Si O O O Si O O O O O O O O Si O O O O O Si O O O Hf Hf Hf Hf Hf Hf O Hf O Hf O O O O O Hf Hf O O O O Hf O O O Hf O O O O O Hf O O O O Hf Hf Hf Hf O O O O O O O O Hf O Hf O O O Hf O O O O Hf O O O O Hf O Hf O O Hf O Ag O Ag O O O Ge Ge Ge O Ag O Ag O O Ge O O", "tags": "111101100011101111100011001001100010010001111001001111000110010000110111121221211111212122211222211112121211212212112211112112211122112222221222111111111111111111", "positions_angstrom": [[7.768, 8.536, 12.222], [7.943, 7.246, 13.189], [6.883, 6.208, 13.918], [2.308, 7.251, 9.534], [8.864, 7.868, 6.465], [10.004, 1.72, 12.222], [1.666, 5.915, 10.088], [5.533, 2.681, 6.803], [7.373, 4.471, 6.163], [2.384, 2.802, 9.018], [3.464, 9.567, 12.626], [9.187, 3.777, 10.446], [4.773, 4.956, 11.997], [10.433, 10.126, 8.693], [4.718, 10.04, 10.458], [8.778, 1.226, 9.907], [9.735, 6.066, 9.872], [3.103, 1.607, 9.827], [8.435, 7.119, 9.481], [9.747, 3.645, 5.514], [7.304, 3.575, 8.607], [9.928, 2.061, 5.894], [2.198, 3.276, 19.274], [8.653, 9.781, 12.767], [4.35, 5.27, 8.922], [6.373, 3.944, 7.313], [2.434, 8.396, 10.632], [0.784, 9.171, 7.681], [3.167, 4.187, 8.803], [1.774, 5.676, 12.872], [0.542, 4.954, 11.999], [6.188, 0.344, 5.784], [8.029, 0.079, 7.629], [1.421, 7.861, 8.367], [0.45, 4.896, 10.357], [2.064, 2.247, 7.555], [4.922, 0.519, 8.136], [5.914, 2.187, 11.863], [10.311, 8.581, 6.544], [8.949, 4.845, 6.295], [3.718, 6.763, 9.002], [3.96, 8.124, 14.492], [5.697, 5.992, 12.814], [8.431, 4.605, 9.164], [4.574, 0.91, 9.647], [1.906, 10.106, 6.998], [2.13, 1.106, 6.421], [8.895, 2.242, 11.146], [5.07, 1.144, 6.636], [5.334, 5.141, 7.654], [4.943, 9.904, 12.057], [6.189, 8.902, 12.258], [5.603, 1.984, 10.279], [7.42, 5.861, 9.505], [7.746, 10.481, 6.023], [3.649, 1.097, 5.838], [9.071, 6.394, 5.79], [5.018, 5.035, 10.398], [5.137, 3.446, 12.472], [9.815, 1.931, 7.523], [0.899, 1.515, 5.423], [5.412, 0.854, 12.649], [9.45, 4.824, 7.852], [9.256, 0.728, 8.462], [8.181, 7.773, 7.95], [7.981, 8.925, 5.584], [3.214, 5.232, 12.32], [7.514, 2.41, 11.946], [8.751, 1.072, 5.306], [2.132, 8.741, 12.164], [8.23, 8.188, 10.668], [1.038, 3.43, 9.782], [11.135, 8.02, 18.138], [7.81, 8.748, 23.062], [5.093, 3.622, 16.574], [9.56, 6.164, 21.964], [6.057, 0.912, 21.961], [4.097, 4.428, 19.468], [6.058, 6.162, 21.965], [9.469, 8.756, 19.901], [7.756, 4.911, 19.1], [8.235, 1.051, 17.514], [10.093, 1.336, 16.33], [4.097, 0.249, 17.676], [2.556, 10.043, 23.432], [9.319, 3.614, 19.039], [0.813, 4.755, 21.484], [2.538, 5.882, 19.867], [0.809, 8.751, 23.063], [2.558, 6.162, 21.968], [0.805, 10.005, 21.479], [2.556, 0.629, 19.843], [1.0, 5.388, 17.719], [4.306, 10.0, 21.477], [0.809, 3.498, 23.065], [7.809, 2.025, 21.673], [2.556, 2.349, 23.489], [8.092, 6.551, 17.858], [2.524, 6.99, 18.132], [6.242, 8.804, 18.873], [9.618, 6.082, 19.759], [9.56, 7.6, 23.49], [3.057, 2.847, 16.352], [6.058, 10.041, 23.434], [7.976, -0.252, 19.276], [0.809, 7.281, 21.673], [1.692, 7.316, 12.874], [10.813, 0.209, 14.728], [9.556, 10.041, 23.438], [4.551, 9.825, 19.349], [9.56, 0.913, 21.963], [4.309, 8.748, 23.062], [0.846, 9.831, 19.384], [2.558, 7.602, 23.492], [4.627, 2.802, 18.45], [7.569, 4.837, 14.348], [7.81, 9.998, 21.478], [4.308, 7.274, 21.676], [8.519, 1.362, 14.99], [2.807, 8.672, 19.223], [10.839, 3.126, 16.245], [2.013, 4.59, 16.118], [0.808, 2.033, 21.67], [2.8, 1.716, 18.054], [6.288, 6.915, 15.294], [7.809, 7.275, 21.674], [9.555, 4.791, 23.435], [6.715, 8.053, 17.043], [9.701, 0.688, 19.822], [4.639, 7.521, 17.224], [6.058, 2.349, 23.487], [4.304, 4.748, 21.482], [11.049, 4.433, 19.404], [8.552, 8.937, 17.622], [7.806, 4.749, 21.479], [4.307, 2.026, 21.674], [6.056, 4.79, 23.437], [4.307, 3.497, 23.065], [9.56, 2.349, 23.491], [2.556, 0.914, 21.96], [5.92, 5.483, 19.798], [6.059, 7.6, 23.488], [7.808, 3.497, 23.063], [2.558, 4.792, 23.444], [9.45, 4.421, 13.465], [3.675, 5.146, 17.686], [8.75, 4.108, 16.176], [1.41, 5.024, 14.288], [0.869, 9.735, 12.254], [1.001, 0.562, 17.658], [7.191, 0.906, 16.032], [9.44, 7.58, 18.582], [4.24, 6.832, 15.575], [6.777, 4.228, 17.487], [4.199, -0.462, 15.551], [4.242, 5.05, 15.273], [1.724, 8.834, 15.18], [5.845, 1.972, 15.793], [6.593, 9.76, 15.986], [10.14, 0.155, 13.091], [2.403, 6.743, 16.095], [6.136, 0.628, 19.861]]}, "run_times": ["melt and quench of 2 cells with the learned potential PET-MAD, 64 runs (162 atoms): 2,078 to 6,622 s each on 4 vCPUs (AMD EPYC, Intel Xeon).", "r²SCAN relaxation, 127 runs (162 atoms): 109 to 910 s each on 16 vCPUs (AMD EPYC, Intel Xeon).", "HSE06 single point, 3 runs (162 atoms): 580 to 706 s each on 16 vCPUs (AMD EPYC)."]}